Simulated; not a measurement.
{"formula": "Ba2ScUS6", "space_group": "P2_1/c", "property": "effective masses", "method": {"name": "r²SCAN+rVV10 without spin–orbit coupling or phonons, as the bare bands' conductivity masses, averaged over each edge's carriers at 300 K", "program": "The DFT code and BoltzTraP2 26.3.1"}, "notes": ["A carrier's mass is the harmonic mean over directions.", "The distance to the next band is the least at one k-point, among the states within 0.1 eV of the edge.", "Spin–orbit coupling splits a degenerate valence top, and can make the holes' density-of-states mass lighter.", "The moments are held in their order, which a real crystal may have lost at 300 K. Another order, even of nearly the same energy, can halve or double a heavy mass.", "Values are capped at 50 mₑ. A heavier mass is only rough, and the interpolation's noise can make it far too light.", "In reality an actinide's 5f bands are much changed by spin–orbit coupling and by correlation, which are left out, so the figures for any edge that is made of them are only a rough guide.", "The remaining notes are on the crystal's structure and ground state.", "A partly filled 5f shell has several states in r²SCAN, and a calculation can end in one that is up to 0.1 eV per atom above the lowest, with another gap and another ranking of the magnetic orders.", "The ground state's moments on uranium are the spins alone, without the orbital moments that spin–orbit coupling brings. The real moments on uranium, and their order, may be quite different, or they may vanish.", "r²SCAN puts the filled 5f levels of uranium too high and the empty ones too low, so the real gap may be much wider than r²SCAN's.", "With spin–orbit coupling a gap in r²SCAN+rVV10 is usually too narrow, so it needn't be nearer the real one than the gap without.", "r²SCAN+rVV10 can choose the wrong magnetic order, or give one to a crystal that really has none."], "caution": "Some of these results are doubtful; see the notes after them.", "values": {"electron_mass_mₑ": 4.0, "electron_masses_by_direction_mₑ": {"along c": 2.1, "along b": 3.8, "normal to the bc plane": 42}, "electron_density_of_states_mass_mₑ": 4.3, "effective_density_of_conduction_states_at_300_K_per_cm3": 2.2e+20, "distance_to_the_next_conduction_band_of_its_spin_eV": 0.0, "hole_mass_mₑ": "over 50", "hole_masses_by_direction_mₑ": {"along c": "over 50", "along b": "over 50", "normal to the bc plane": "over 50"}, "hole_density_of_states_mass_mₑ": 27, "effective_density_of_valence_states_at_300_K_per_cm3": 3.5e+21, "distance_to_the_next_valence_band_of_its_spin_eV": 0.0}, "structure": {"cell": {"a": 7.094, "b": 7.187, "c": 12.328, "beta": 125.01}, "sites": [["Ba", "4e", 0.2386, 0.0478, 0.7493], ["Sc", "2a", 0, 0, 0], ["U", "2d", 0.5, 0, 0.5], ["S", "4e", 0.1726, 0.2117, 0.4643], ["S", "4e", 0.2523, 0.7086, 0.4644], ["S", "4e", 0.3161, 0.0075, 0.248]], "relaxed_in": "r²SCAN+rVV10", "starting_structure": "a calculated one from the Alexandria database"}, "ground_state": {"method": "r²SCAN+rVV10", "program": "dft", "energy_above_hull_meV_per_atom": 0, "magnetic_order": "antiferromagnetic"}, "notes_on_the_results": {"notes": ["Holes: 1800 mₑ along c, 2000 along b and 8200 normal to the bc plane, with a harmonic mean of 2500. Their density-of-states mass, with all bands and valleys, is 26.9 mₑ. Two bands of one spin meet at the edge, to within 5 meV.", "HSE06 puts a band edge in another valley, so the masses may differ from these.", "The gap of these bands, 1.33 eV, is well under HSE06's, 2.36, so their edges may be other states than the real ones, or have other shapes.", "The magnetic cell is twice as large as the crystal's primitive cell. That folds the bands, so the next band can be the same one, brought from another wavevector.", "The remaining notes are on the crystal's structure and ground state.", "The ground state's band edges weren't searched for again with spin–orbit coupling, so its gap with that may be too wide."], "on_the_method": {"known_error": "We have no test on magnets or on bands as narrow as its electrons' and holes', whose masses depend strongly on the functional, and whose real carriers often hop as small polarons."}}, "run_times": {"this_property": ["r²SCAN+rVV10 single point with band energies, 10 runs (40 atoms, 48 k-points, spin-polarised): from 80 s (bands at 20 k-points) to 5.9 min (bands at 160 k-points) on 16 vCPUs, summing to 34 min.", "BoltzTraP2, band interpolation and Boltzmann transport (40 atoms, 36 bands, 450 irreducible k-points): 16 s on 4 vCPUs (AMD EPYC).", "Together these used 9.0 vCPU-hours."]}}